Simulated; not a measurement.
{"formula": "Nd3Ga3Ge2O10S3", "space_group": "P-62c", "property": "an insulator's quasiparticle gap, as photoemission measures it", "method": {"name": "a repeat of G₀W₀, starting from the crystal as relaxed in r²SCAN", "program": "Our DFT code for the ground state", "settings": {"start": "r²SCAN"}, "as_run": ["VASP couldn't repeat G₀W₀ from r²SCAN. VASP has no PAW file for GW of Nd."], "the_first_calculation_in_general": "One step of many-body perturbation theory corrects a starting functional's band edges for screened exchange and correlation. Excitons, phonons and spin–orbit coupling, which usually lower absorption edges, are left out. Started from r²SCAN it averaged 0.1 eV above 24 simple solids' measured gaps, and started from HSE06 0.3, scattering by 0.2. From r²SCAN, shallow filled d levels left gaps too narrow, by 1.4 eV in CuCl and 0.5 in ZnO, probably partly because our basis is incomplete. Our DFT code calculates the quasiparticle levels. Our own scripts extrapolate them in plane waves and k-points, interpolate the corrections onto the crystal's denser bands, and for heavy atoms may estimate spin–orbit coupling from its effect in r²SCAN.", "caveats": ["The starting structure is from Yan et al., Dalton Transactions, 2025, doi:10.1039/d5dt01100k, with one misprinted coordinate corrected.", "Our PAW files hold the 4f electrons of Nd in the core, as those of a trivalent ion, so its 4f moments and levels are left out unless a method treats that shell by name."]}, "structure": {"cell": {"a": 10.06, "c": 7.357}, "sites": [["Nd", "6h", 0.0305, 0.3857, 0.25], ["Ga", "6g", 0.8096, 0, 0], ["Ge", "4f", "1/3", "2/3", 0.0065], ["O", "2c", "1/3", "2/3", 0.25], ["O", "6g", 0.1778, 0, 0], ["O", "12i", 0.159, 0.5034, 0.5371], ["S", "6h", 0.0203, 0.6917, 0.25]], "relaxed_in": "r²SCAN", "starting_structure": "a measured one, from a paper's table"}, "values": {}, "notes_on_the_results": {"notes": ["VASP couldn't repeat G₀W₀ from r²SCAN. VASP has no PAW file for GW of Nd."]}}